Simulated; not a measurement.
{"property": "core-level binding energies and their shifts (XPS)", "surface": "bare Ir(111)", "species": "HI (hydrogen iodide), after a reaction on the surface. It is split into I (bonded to the surface's Ir) and H (bonded to the surface's Ir). Within the adsorbate 1 I–H bond opened.", "structure_from": "r²SCAN+rVV10 in our DFT code relaxed it, after a search with a learned potential. That search was for the whole adsorbate and met this product on the way, so other products may lie lower, and the barrier to it wasn't calculated. In that functional it lies at -2.66 eV from the clean slab and the free adsorbate.", "series": ["Core levels of the products of the adsorption of the hydrogen halides on bare Ir(111), changing the halogen", "Core levels of the products of the adsorption of HI on the close-packed faces of bare metals, changing the metal"], "slab": "The slab was cut from the bulk crystal, with 4 atomic layers. The lowest 2 are held at the bulk's places. Here its cell has 64 Ir, I and H in all, on 1.02 nm², which makes 0.98 of the added species per nm².", "definition": "A binding energy is the energy that takes one electron out of that atom's core shell, with the other electrons relaxed and the nuclei held, as in the main line of an X-ray photoelectron spectrum (XPS). It counts from the Fermi level. For a shift from a gas, the clean face's work function is added. A shift is this line less the other, so that a positive one is a higher binding energy. Its initial-state part is the change in the depth of the shell's Kohn–Sham level without a hole, and its final-state part is the rest, which is negative where the hole is better screened. Satellites, multiplets and vibrations are left out.", "method": "Plane-wave PAW DFT in VASP 6.6.1, in r²SCAN, RPBE and PBEsol, all on that one structure, with a cutoff of 450 eV, real-space projectors, Gaussian smearing of 0.15 eV, a shifted 3×3 mesh, and the Coulomb kernel cut off across the vacuum. The PAW files are Ir, I and H. Each energy is the difference of two self-consistent total energies, with and without the hole (ΔSCF). The hole is spherical and has no spin, and the rest of the core is frozen. The runs have no spin. The electron goes to the Fermi level. Our own classical correction, for a charge and its mirror image with the calculated dipole, takes out the repulsion of the hole's periodic images. Charges are Bader's, from critic2, and count the hole's own. They're only a rough guide to a shift, since a hole makes its atom's basin swell, and the border between two atoms of one element moves easily. So a species' gain of Bader electrons overstates what the hole draws from the slab, most of all where its atom is bonded to the surface. A bond here is a distance within about 0.4 Å of the sum of two covalent radii.", "scale": "The calculation gives only differences, so each functional is made to match one measured line of each element, which no shift depends on: I 3d5/2 at 627.56 eV in HI gas (as given by Beach, 1985); Ir 4f7/2 at 60.8 eV from the Fermi level in iridium (as given by the X-Ray Data Booklet).", "known_errors": "Our lab check was on faces of metals, clean and with atoms or small molecules. r²SCAN missed 19 measured shifts of the substrate's own top atoms by 0.07 eV on average, or 20% of their mean size (RPBE by 0.06 eV and PBEsol by 0.06 eV), and by 0.1 at most, and had the right sign in 15 of the 15 of 0.2 eV or more. It missed 34 binding energies by 0.20 eV on average, or 0.05% (RPBE by 0.26 eV and PBEsol by 0.27 eV), and by 0.7 at most. In a change of those from one species or surface to another it missed by 0.29 eV, or 23% of the changes' mean size. That met our own marks. It had no case like this one, with such a species on this sort of substrate, so these values' errors may be larger. On the molecules by which we chose the PAW files, r²SCAN's shifts differed on average from those of all-electron PySCF, whose whole core relaxes, by 0.05 eV for I (1%; 3 molecules; 0.32 eV in the final-state part alone). No all-electron calculation has tested the frozen core of Ir. In tests on Al, Cu or Ru, a line moved by 0.02 eV on average and 0.07 at most with the holes twice as far apart, at the same coverage (6 holes, in PBEsol); by 0.01 eV on average and 0.02 at most with a finer k-mesh (6 holes, in PBEsol); by 0.04 eV on average and 0.14 at most with a cutoff of 600 eV and exact projectors (6 holes, in r²SCAN). At the top of a tall species the holes' distance moved one by 0.11 eV. No thicker slab of a metal was tested. No shift of a surface species from a free molecule was checked against measurements, and such a one also has the error of the face's vacuum level. The lines are for this coverage, and include the field of the species in the other cells. In three PBEsol tests outside metals, a quarter of the coverage moved a line by 0.14 to 0.37 eV, or 14 to 27% of the species' change to the vacuum level. A line also depends on its structure: bonds 0.02 Å shorter moved one molecule's Hf 4f by 0.22 eV.", "substrate": {"about": "Its own lines are of a hole in a supercell of 64 atoms of the bulk crystal, at the slab's calculated lattice. The scales' crystals have lattices of their own, so even a pure metal's line can differ a little from the one that sets its scale.", "binding_energy_eV": {"Ir 4f7/2": {"r²SCAN": 60.81, "RPBE": 60.81, "PBEsol": 60.81}}, "clean_face's_work_function_eV": {"r²SCAN": 5.56, "RPBE": 5.35, "PBEsol": 5.64}, "work_function_with_the_species_in_r²SCAN_eV": 5.02}, "lines": [{"line": "I 3d5/2", "atom": "I1", "which_is": "I, bonded to 3 Ir of the surface", "atoms_like_it_with_itself": 1, "bond_lengths_ang": {"surface Ir": [2.68, 2.7, 2.71]}, "height_over_the_clean_face's_outermost_heavy_atom_ang": 2.2, "binding_energy_eV": {"r²SCAN": 619.92, "RPBE": 619.99, "PBEsol": 619.99}, "shifts": [{"from": "free HI's I bonded to H", "eV": {"r²SCAN": -2.07, "RPBE": -2.22, "PBEsol": -1.92}, "initial-state_part_in_r²SCAN_eV": 2.04, "final-state_part_in_r²SCAN_eV": -4.11}], "in_r²SCAN": {"bader_charge_without_and_with_the_hole_e": [0.07, 0.19], "species'_gain_of_bader_electrons_with_the_hole": 0.88, "correction_for_the_hole's_images_already_included_eV": 0.0}}, {"line": "Ir 4f7/2", "atom": "Ir2", "which_is": "surface Ir bonded to 9 Ir, and to I of the species", "atoms_like_it_with_itself": 3, "bond_lengths_ang": {"Ir": "2.65 to 2.82", "species I": [2.7]}, "height_over_the_clean_face's_outermost_heavy_atom_ang": 0.0, "binding_energy_eV": {"r²SCAN": 60.44, "RPBE": 60.45, "PBEsol": 60.46}, "shifts": [{"from": "the substrate's own line", "eV": {"r²SCAN": -0.37, "RPBE": -0.36, "PBEsol": -0.35}, "initial-state_part_in_r²SCAN_eV": -0.39, "final-state_part_in_r²SCAN_eV": 0.02}], "in_r²SCAN": {"bader_charge_without_and_with_the_hole_e": [-0.06, -0.2], "correction_for_the_hole's_images_already_included_eV": 0.0}}, {"line": "Ir 4f7/2", "atom": "Ir3", "which_is": "surface Ir bonded to H and 9 Ir", "atoms_like_it_with_itself": 1, "bond_lengths_ang": {"H": [1.59], "Ir": "2.69 to 2.76"}, "height_over_the_clean_face's_outermost_heavy_atom_ang": 0.1, "binding_energy_eV": {"r²SCAN": 60.53, "RPBE": 60.53, "PBEsol": 60.51}, "shifts": [{"from": "the substrate's own line", "eV": {"r²SCAN": -0.28, "RPBE": -0.27, "PBEsol": -0.29}, "initial-state_part_in_r²SCAN_eV": -0.45, "final-state_part_in_r²SCAN_eV": 0.17}], "in_r²SCAN": {"bader_charge_without_and_with_the_hole_e": [-0.02, -0.21], "correction_for_the_hole's_images_already_included_eV": 0.0}}], "agreement_of_the_functionals": {"shifts_whose_sign_they_agree_on": 3, "shifts_whose_sign_they_disagree_on": 0, "their_mean_span": "0.11 eV, or 12% of the shifts' mean size"}, "clean_face's_top_atoms'_binding_energies_in_r²SCAN_eV": ["Ir bonded to 9 Ir, 0.0 Å deep: 60.34", "Ir bonded to 12 Ir, 2.2 Å deep: 60.96"], "structure": {"about": "In Å, with z along the outward normal. The atoms with lines are numbered, and the rest of the species and the slab's nearest atoms follow.", "cell_ang": [[10.844, 0.0, 0.0], [-5.422, 9.391, 0.0], [0.0, 0.0, 19.0]], "atoms": ["I1 0.00 0.00 0.00", "Ir2 -0.02 -1.63 -2.15", "Ir3 -2.77 -1.60 -2.11", "H -2.85 -1.63 -0.53", "Ir -0.03 -3.12 -4.34", "Ir 1.33 -3.94 -2.19", "Ir 1.38 0.80 -2.16", "Ir -5.46 -1.58 -2.19", "Ir -4.10 -3.94 -2.19", "Ir -1.38 -3.95 -2.19", "Ir -1.39 -0.80 -4.33", "Ir 1.32 -0.79 -4.35", "Ir -1.43 0.81 -2.15", "Ir -4.09 -0.80 -4.35", "Ir -2.74 -3.14 -4.35", "Ir -4.11 0.78 -2.19", "Ir 2.72 -1.60 -2.19"]}, "run_times": ["the ground state of a slab in VASP, in PBEsol and then RPBE and then r²SCAN (66 atoms): 1,644 s on 16 vCPUs (AMD EPYC).", "a core hole of a slab in VASP, in PBEsol and then RPBE and then r²SCAN, 3 runs (66 atoms): 1,386 to 2,469 s each on 16 vCPUs (AMD EPYC)."]}